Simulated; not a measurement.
{"material": "Sn on CdSe(000-1)", "family": "semiconductors under one contact", "design": {"semiconductor": "CdSe", "face": "(000-1)", "contact": "Sn"}, "name": "Sn on CdSe(000-1)", "semiconductor": "CdSe", "semiconductor_face": "(000-1)", "contact": "Sn", "contact_structure": "white tin", "contact_space_group": "I4_1/amd", "spin": "none, so any magnetic order is left out", "terminating_element": null, "segregated_element": null, "method": "Periodic cells of alternating semiconductor and contact, each with two interfaces and its own orientation of the contact, which takes the strain. The learned potential PET-MAD chose each cell's endings and arrangement. Our DFT code then relaxed all but the semiconductor's middle in r²SCAN (PAW, 480 eV). A barrier joins r²SCAN's Fermi level to the bulk's HSE06 band edges through the electrostatic potential in that middle, with spin–orbit coupling in the valence edge. It is the named face's, and the interface energy is the mean of that face's and the opposite one's. The interface energy is against the bulk semiconductor and the strained contact, whose strain energy is the learned potential's, at the chemical potentials given, which are in the middle of any range that is left free, and against the pure element for any added atoms. That with no reservoir has each cell at the potentials that favour it least, of those that the two crystals allow. A relaxation has settled once its forces are under 0.12 eV/Å and the next step promises under 0.03 eV, or once they are under 0.35 eV/Å and two steps have gained under 0.03 eV.", "check_against_measurements": {"summary": "The calculated electron barriers were compared with 84 published values, for cleanly laid metals and a few silicides on 16 semiconductors, and their difference between two semiconductors under one contact was 0.42 eV off (root mean square), or 0.38 eV without two partly finished cases. Diamond, SiC, GaN and ZnO were then set aside, as their barriers had been 0.6 to 1.2 eV off in separate checks of changing the contact, and on the other eleven it was 0.30 eV off, against 0.58 eV for predicting none, with barriers that were 0.16 eV too low on average, and nearly 0.4 eV on ZnS, ZnTe and CdTe. The difference between two contacts on one III–V crystal was worse than predicting none, and so was that between two nitrides or other such compounds on Si or Ge. On Ge, counting a later comparison, six of the seven contacts that were calculated under 0.35 eV measure 0.49 to 0.60. The ordered alloys, InAs, GaSb, AlSb, AlP, BP, BAs, BeTe, CdSe, the polar faces of CdS, compound contacts on any of these but Si and Ge, hole barriers, interface energies and the effect of changing the face are unchecked.", "properties": {"electron barrier": {"bar": "missed, with an error in a change of 0.42 eV, against a bar of 0.40 and 1.50 for predicting no change, once two partly finished cases are counted", "least_change_taken_as_resolved": "0.45 eV"}}, "failed": {"a barrier's change between two contacts on one III–V crystal": "an error in a change of 0.22 eV, against a bar of 0.40 and 0.17 for predicting no change", "a barrier's change between two nitrides or other such compounds on Si or Ge": "an error in a change of 0.36 eV, against a bar of 0.40 and 0.26 for predicting no change"}}, "notes": ["on this polar face the barrier is rough, as the potential's slope in the semiconductor's middle is followed in a straight line to the face", "every interface is clean and at 0 K; the search lets the outer 3 to 4 Å of each crystal mix, which for a reactive metal can take up most or all of the contact, as that may be only 11 Å thick", "the search is short and can miss the lowest arrangement, and the barriers have no image lowering or band bending", "the k-mesh is shifted to leave out the zone's centre, so states at a band's very edge aren't sampled; a negative barrier means that the Fermi level lies in the band, and its size is rough", "VASP supplied the band edges' small steps from the k-mesh to the true extrema, and the spin–orbit shift", "the search could add or remove outer atoms, so the element that meets the contact needn't be the one that usually ends this face"], "caution": "Some of these results are doubtful; see the notes after them.", "electron_barrier_eV": -0.2, "hole_barrier_eV": 1.61, "hse06_band_gap_eV": 1.41, "interface_energy_J_per_m2": 0.28, "interface_energy_with_no_reservoir_J_per_m2": 0.7, "values_are": "means over the cells", "cells_without_a_result": 0, "barrier_standard_error_eV": 0.1, "barrier_standard_error_is": "from the 0.14 eV by which such a contact's cells usually scatter", "chemical_potentials_against_the_elements_eV": {"Cd": -0.76, "Se": -0.76, "Sn": 0.0}, "cells": [{"contact_face": "(100)", "contact_strains_percent": [7.0, -2.1], "area_angstrom2": 98.1, "formula": "Cd42Se48Sn45", "electron_barrier_eV": -0.21, "hole_barrier_eV": 1.63, "interface_energy_J_per_m2": 0.27, "rough_electron_barrier_at_the_opposite_face_eV": 0.01, "k_mesh": [4, 2, 1], "largest_force_eV_per_angstrom": 0.048, "relaxation_settled": true, "thickest_mixed_layer_angstrom": 0.0, "contact_atoms": 45, "contact_atoms_over_3.6_angstrom_from_the_semiconductors": 34, "structure_from_the_learned_potential": {"lattice_angstrom": [[-4.346, 7.528, 0.0], [-8.692, -7.528, 0.0], [0.731, 1.823, 40.729]], "species": ["Sn", "Sn", "Sn", "Sn", "Sn", "Sn", "Sn", "Sn", "Sn", "Sn", "Sn", "Sn", "Sn", "Sn", "Sn", "Se", "Se", "Se", "Se", "Se", "Se", "Cd", "Cd", "Cd", "Cd", "Cd", "Cd", "Se", "Se", "Se", "Se", "Se", "Se", "Cd", "Cd", "Cd", "Cd", "Cd", "Cd", "Se", "Se", "Se", "Se", "Se", "Se", "Cd", "Cd", "Cd", "Cd", "Cd", "Cd", "Se", "Se", "Se", "Se", "Se", "Se", "Cd", "Cd", "Cd", "Cd", "Cd", "Cd", "Se", "Se", "Se", "Se", "Se", "Se", "Cd", "Cd", "Cd", "Cd", "Cd", "Cd", "Se", "Se", "Se", "Se", "Se", "Se", "Cd", "Cd", "Cd", "Cd", "Cd", "Cd", "Se", "Se", "Se", "Se", "Se", "Se", "Cd", "Cd", "Cd", "Cd", "Cd", "Cd", "Se", "Se", "Se", "Se", "Se", "Se", "Sn", "Sn", "Sn", "Sn", "Sn", "Sn", "Sn", "Sn", "Sn", "Sn", "Sn", "Sn", "Sn", "Sn", "Sn", "Sn", "Sn", "Sn", "Sn", "Sn", "Sn", "Sn", "Sn", "Sn", "Sn", "Sn", "Sn", "Sn", "Sn", "Sn"], "cartesian_positions_angstrom": [[-8.113, 0.304, -16.12], [-5.947, -3.414, -16.102], [-5.005, -0.29, -16.34], [-7.212, 3.431, -16.17], [-1.254, 1.756, -16.146], [-2.017, -1.181, -16.242], [-3.376, 5.535, -16.327], [-8.95, -2.652, -15.982], [-11.07, 1.15, -15.828], [-4.212, 2.619, -15.875], [-8.503, -5.079, -13.3], [-10.905, -1.192, -13.274], [-6.47, -1.22, -13.299], [-8.62, 2.467, -13.28], [-4.413, 2.487, -12.968], [-8.623, -7.475, -12.024], [-4.339, 0.025, -12.006], [-6.508, 3.769, -11.996], [-2.237, 3.735, -11.947], [-8.676, -0.054, -11.918], [-6.37, -3.707, -11.903], [-8.674, -7.503, -9.36], [-4.36, 0.021, -9.332], [-6.508, 3.74, -9.324], [-2.219, 3.752, -9.245], [-8.684, -0.006, -9.214], [-6.48, -3.75, -9.205], [-10.863, 1.257, -8.422], [-4.304, -2.48, -8.438], [-8.704, -2.533, -8.438], [-6.514, 1.255, -8.416], [-4.37, 5.052, -8.441], [-2.169, 1.237, -8.445], [-10.865, 1.255, -5.757], [-4.346, -2.509, -5.757], [-8.692, -2.509, -5.757], [-6.519, 1.255, -5.757], [-4.346, 5.018, -5.757], [-2.173, 1.255, -5.757], [-8.692, 0.0, -4.877], [-6.519, 3.764, -4.877], [-6.519, -3.764, -4.877], [-4.346, 0.0, -4.877], [-10.865, -3.764, -4.877], [0.0, 0.0, -4.877], [-8.692, 0.0, -2.212], [-6.519, 3.764, -2.212], [-6.519, -3.764, -2.212], [-4.346, 0.0, -2.212], [-10.865, -3.764, -2.212], [0.0, 0.0, -2.212], [-10.865, 1.255, -1.332], [-4.346, -2.509, -1.332], [-8.692, -2.509, -1.332], [-6.519, 1.255, -1.332], [-4.346, 5.018, -1.332], [-2.173, 1.255, -1.332], [-10.865, 1.255, 1.332], [-4.346, -2.509, 1.332], [-8.692, -2.509, 1.332], [-6.519, 1.255, 1.332], [-4.346, 5.018, 1.332], [-2.173, 1.255, 1.332], [-8.692, 0.0, 2.212], [-6.519, 3.764, 2.212], [-6.519, -3.764, 2.212], [-4.346, 0.0, 2.212], [-10.865, -3.764, 2.212], [0.0, 0.0, 2.212], [-8.692, 0.0, 4.877], [-6.519, 3.764, 4.877], [-6.519, -3.764, 4.877], [-4.346, 0.0, 4.877], [-10.865, -3.764, 4.877], [0.0, 0.0, 4.877], [-10.865, 1.255, 5.757], [-4.346, -2.509, 5.757], [-8.692, -2.509, 5.757], [-6.519, 1.255, 5.757], [-4.346, 5.018, 5.757], [-2.173, 1.255, 5.757], [-10.862, 1.248, 8.396], [-4.349, -2.531, 8.4], [-8.67, -2.496, 8.398], [-6.519, 1.263, 8.394], [-4.35, 5.016, 8.394], [-2.185, 1.239, 8.394], [-10.854, -3.766, 9.242], [-0.005, -0.002, 9.283], [-4.36, -0.017, 9.286], [-6.514, 3.765, 9.317], [-8.684, 0.011, 9.314], [-6.521, -3.779, 9.327], [-2.17, 3.75, 11.865], [-4.396, 0.015, 11.92], [-8.687, -7.566, 11.914], [-8.652, 0.041, 11.957], [-6.468, 3.714, 11.961], [-6.526, -3.828, 11.973], [-8.696, -2.5, 12.814], [-4.345, -2.541, 12.827], [-4.288, 5.002, 12.876], [-2.194, 1.244, 12.795], [-6.492, 1.266, 12.977], [-10.881, 1.19, 12.902], [-9.082, -2.149, 15.523], [-4.411, -2.641, 15.553], [-3.634, 5.237, 15.623], [-2.799, 1.472, 15.515], [-5.876, 1.88, 15.771], [-11.205, 0.571, 15.65], [-1.978, -1.24, 16.223], [-8.929, -4.953, 16.309], [-6.542, -0.888, 16.409], [-8.906, 2.179, 16.549], [-1.272, 0.663, 18.727], [-4.288, 1.428, 18.85], [-3.459, 4.391, 18.733], [-6.557, 5.126, 18.934], [-8.283, -0.841, 18.99], [-11.306, -0.152, 18.923], [-9.143, -3.754, 19.016], [-7.241, 2.168, 19.067], [-6.194, -4.549, 18.97], [-5.174, -1.655, 19.06], [-10.844, 1.393, 21.705], [-5.674, -3.204, 22.012], [-11.754, -1.673, 21.584], [-4.809, -0.178, 21.75], [-3.923, 2.865, 21.568], [-8.671, -2.352, 22.005], [-7.828, 0.599, 21.87], [-9.571, -5.394, 21.708], [-6.972, 3.623, 21.943], [-1.734, -0.888, 21.683]]}, "structure_relaxed_in_r2scan": {"lattice_angstrom": [[-4.346, 7.528, 0.0], [-8.692, -7.528, 0.0], [0.73, 1.884, 40.796]], "species": ["Sn", "Sn", "Sn", "Sn", "Sn", "Sn", "Sn", "Sn", "Sn", "Sn", "Sn", "Sn", "Sn", "Sn", "Sn", "Se", "Se", "Se", "Se", "Se", "Se", "Cd", "Cd", "Cd", "Cd", "Cd", "Cd", "Se", "Se", "Se", "Se", "Se", "Se", "Cd", "Cd", "Cd", "Cd", "Cd", "Cd", "Se", "Se", "Se", "Se", "Se", "Se", "Cd", "Cd", "Cd", "Cd", "Cd", "Cd", "Se", "Se", "Se", "Se", "Se", "Se", "Cd", "Cd", "Cd", "Cd", "Cd", "Cd", "Se", "Se", "Se", "Se", "Se", "Se", "Cd", "Cd", "Cd", "Cd", "Cd", "Cd", "Se", "Se", "Se", "Se", "Se", "Se", "Cd", "Cd", "Cd", "Cd", "Cd", "Cd", "Se", "Se", "Se", "Se", "Se", "Se", "Cd", "Cd", "Cd", "Cd", "Cd", "Cd", "Se", "Se", "Se", "Se", "Se", "Se", "Sn", "Sn", "Sn", "Sn", "Sn", "Sn", "Sn", "Sn", "Sn", "Sn", "Sn", "Sn", "Sn", "Sn", "Sn", "Sn", "Sn", "Sn", "Sn", "Sn", "Sn", "Sn", "Sn", "Sn", "Sn", "Sn", "Sn", "Sn", "Sn", "Sn"], "cartesian_positions_angstrom": [[-8.051, 0.257, -16.046], [-5.915, -3.337, -16.013], [-4.967, -0.292, -16.418], [-7.205, 3.396, -16.131], [-1.278, 1.725, -16.076], [-2.014, -1.201, -16.025], [-3.364, 5.586, -16.365], [-9.022, -2.723, -16.02], [-11.036, 1.108, -15.727], [-4.215, 2.65, -15.89], [-8.365, -5.118, -13.334], [-10.948, -1.177, -13.245], [-6.463, -1.228, -13.258], [-8.626, 2.439, -13.258], [-4.41, 2.537, -12.959], [-8.677, -7.516, -12.044], [-4.325, 0.059, -12.029], [-6.512, 3.784, -11.998], [-2.298, 3.786, -11.93], [-8.698, -0.109, -11.894], [-6.312, -3.69, -11.869], [-8.676, -7.5, -9.387], [-4.36, 0.027, -9.358], [-6.517, 3.74, -9.341], [-2.258, 3.755, -9.258], [-8.692, -0.024, -9.209], [-6.489, -3.744, -9.192], [-10.868, 1.254, -8.412], [-4.307, -2.473, -8.422], [-8.724, -2.549, -8.416], [-6.518, 1.253, -8.411], [-4.392, 5.064, -8.419], [-2.17, 1.239, -8.435], [-10.865, 1.255, -5.757], [-4.346, -2.509, -5.757], [-8.692, -2.509, -5.757], [-6.519, 1.255, -5.757], [-4.346, 5.018, -5.757], [-2.173, 1.255, -5.757], [-8.692, 0.0, -4.877], [-6.519, 3.764, -4.877], [-6.519, -3.764, -4.877], [-4.346, 0.0, -4.877], [-10.865, -3.764, -4.877], [0.0, 0.0, -4.877], [-8.692, 0.0, -2.212], [-6.519, 3.764, -2.212], [-6.519, -3.764, -2.212], [-4.346, 0.0, -2.212], [-10.865, -3.764, -2.212], [0.0, 0.0, -2.212], [-10.865, 1.255, -1.332], [-4.346, -2.509, -1.332], [-8.692, -2.509, -1.332], [-6.519, 1.255, -1.332], [-4.346, 5.018, -1.332], [-2.173, 1.255, -1.332], [-10.865, 1.255, 1.332], [-4.346, -2.509, 1.332], [-8.692, -2.509, 1.332], [-6.519, 1.255, 1.332], [-4.346, 5.018, 1.332], [-2.173, 1.255, 1.332], [-8.692, 0.0, 2.212], [-6.519, 3.764, 2.212], [-6.519, -3.764, 2.212], [-4.346, 0.0, 2.212], [-10.865, -3.764, 2.212], [0.0, 0.0, 2.212], [-8.692, 0.0, 4.877], [-6.519, 3.764, 4.877], [-6.519, -3.764, 4.877], [-4.346, 0.0, 4.877], [-10.865, -3.764, 4.877], [0.0, 0.0, 4.877], [-10.865, 1.255, 5.757], [-4.346, -2.509, 5.757], [-8.692, -2.509, 5.757], [-6.519, 1.255, 5.757], [-4.346, 5.018, 5.757], [-2.173, 1.255, 5.757], [-10.862, 1.252, 8.41], [-4.35, -2.533, 8.417], [-8.668, -2.499, 8.418], [-6.518, 1.266, 8.412], [-4.344, 5.015, 8.409], [-2.179, 1.238, 8.411], [-10.853, -3.77, 9.241], [0.001, -0.006, 9.274], [-4.358, -0.017, 9.27], [-6.511, 3.767, 9.307], [-8.687, 0.012, 9.302], [-6.519, -3.781, 9.324], [-2.182, 3.715, 11.885], [-4.356, 0.018, 11.922], [-8.694, -7.569, 11.925], [-8.69, 0.033, 11.963], [-6.466, 3.728, 11.969], [-6.516, -3.826, 11.993], [-8.698, -2.508, 12.772], [-4.337, -2.533, 12.805], [-4.284, 4.999, 12.862], [-2.179, 1.227, 12.82], [-6.497, 1.252, 12.905], [-10.893, 1.2, 12.91], [-9.11, -2.076, 15.465], [-4.468, -2.647, 15.546], [-3.592, 5.321, 15.62], [-2.841, 1.454, 15.601], [-5.94, 1.907, 15.638], [-11.245, 0.653, 15.674], [-2.001, -1.295, 16.22], [-8.968, -4.878, 16.293], [-6.554, -0.844, 16.386], [-8.897, 2.164, 16.556], [-1.255, 0.731, 18.686], [-4.309, 1.465, 18.762], [-3.443, 4.422, 18.676], [-6.463, 5.208, 18.989], [-8.204, -0.766, 19.017], [-11.238, -0.123, 18.883], [-9.104, -3.726, 19.067], [-7.299, 2.232, 19.15], [-6.126, -4.463, 19.033], [-5.116, -1.562, 19.05], [-10.835, 1.323, 21.608], [-5.673, -3.286, 22.282], [-11.74, -1.714, 21.544], [-4.838, -0.3, 21.819], [-3.917, 2.746, 21.499], [-8.682, -2.454, 22.041], [-7.851, 0.532, 22.016], [-9.591, -5.512, 21.943], [-6.943, 3.558, 22.054], [-1.738, -0.931, 21.839]]}}, {"contact_face": "(110)", "contact_strains_percent": [4.5, -5.5], "area_angstrom2": 65.4, "formula": "Cd28Se33Sn41", "electron_barrier_eV": -0.19, "hole_barrier_eV": 1.6, "interface_energy_J_per_m2": 0.29, "rough_electron_barrier_at_the_opposite_face_eV": -0.12, "k_mesh": [4, 4, 1], "largest_force_eV_per_angstrom": 0.065, "relaxation_settled": true, "thickest_mixed_layer_angstrom": 0.8, "contact_atoms": 41, "contact_atoms_over_3.6_angstrom_from_the_semiconductors": 33, "structure_from_the_learned_potential": {"lattice_angstrom": [[8.692, 0.0, 0.0], [4.346, 7.528, 0.0], [1.968, 3.151, 45.622]], "species": ["Sn", "Sn", "Sn", "Sn", "Sn", "Sn", "Sn", "Sn", "Sn", "Sn", "Se", "Se", "Se", "Se", "Cd", "Cd", "Cd", "Cd", "Se", "Se", "Se", "Se", "Cd", "Cd", "Cd", "Cd", "Se", "Se", "Se", "Se", "Cd", "Cd", "Cd", "Cd", "Se", "Se", "Se", "Se", "Cd", "Cd", "Cd", "Cd", "Se", "Se", "Se", "Se", "Cd", "Cd", "Cd", "Cd", "Se", "Se", "Se", "Se", "Cd", "Cd", "Cd", "Cd", "Se", "Se", "Se", "Se", "Cd", "Cd", "Cd", "Cd", "Se", "Se", "Se", "Se", "Sn", "Sn", "Sn", "Se", "Sn", "Sn", "Sn", "Sn", "Sn", "Sn", "Sn", "Sn", "Sn", "Sn", "Sn", "Sn", "Sn", "Sn", "Sn", "Sn", "Sn", "Sn", "Sn", "Sn", "Sn", "Sn", "Sn", "Sn", "Sn", "Sn", "Sn", "Sn"], "cartesian_positions_angstrom": [[6.434, 3.722, -16.412], [13.024, 7.787, -16.512], [10.819, 6.007, -15.745], [3.889, 2.336, -15.799], [9.433, 3.013, -15.677], [6.71, 6.438, -15.395], [4.294, 5.059, -13.441], [6.438, 1.249, -13.491], [8.724, 5.074, -13.279], [2.171, 1.306, -13.216], [6.502, 3.724, -12.057], [12.913, 7.52, -12.017], [4.4, 0.094, -11.923], [2.217, 3.838, -11.914], [6.528, 3.756, -9.366], [13.01, 7.506, -9.324], [4.36, 0.028, -9.22], [2.184, 3.777, -9.215], [6.538, 1.278, -8.426], [8.675, 5.026, -8.443], [2.142, 1.247, -8.444], [4.378, 5.016, -8.436], [6.519, 1.255, -5.757], [8.692, 5.018, -5.757], [2.173, 1.255, -5.757], [4.346, 5.018, -5.757], [0.0, 0.0, -4.877], [2.173, 3.764, -4.877], [4.346, 0.0, -4.877], [6.519, 3.764, -4.877], [0.0, 0.0, -2.212], [2.173, 3.764, -2.212], [4.346, 0.0, -2.212], [6.519, 3.764, -2.212], [6.519, 1.255, -1.332], [8.692, 5.018, -1.332], [2.173, 1.255, -1.332], [4.346, 5.018, -1.332], [6.519, 1.255, 1.332], [8.692, 5.018, 1.332], [2.173, 1.255, 1.332], [4.346, 5.018, 1.332], [0.0, 0.0, 2.212], [2.173, 3.764, 2.212], [4.346, 0.0, 2.212], [6.519, 3.764, 2.212], [0.0, 0.0, 4.877], [2.173, 3.764, 4.877], [4.346, 0.0, 4.877], [6.519, 3.764, 4.877], [6.519, 1.255, 5.757], [8.692, 5.018, 5.757], [2.173, 1.255, 5.757], [4.346, 5.018, 5.757], [6.521, 1.263, 8.397], [8.68, 5.005, 8.396], [2.186, 1.245, 8.396], [4.349, 5.003, 8.391], [4.35, 7.519, 9.268], [10.861, 3.757, 9.281], [8.704, 7.516, 9.295], [6.512, 3.763, 9.335], [4.337, 7.407, 11.891], [10.896, 3.831, 11.909], [8.72, 7.47, 11.93], [6.432, 3.845, 11.983], [2.166, 1.244, 12.743], [6.552, 1.264, 12.799], [8.684, 4.987, 12.893], [4.288, 5.023, 13.0], [2.389, 1.099, 15.416], [6.669, 0.947, 15.485], [9.042, 5.081, 15.698], [8.859, 2.395, 16.156], [12.095, 5.615, 15.911], [4.572, 2.84, 16.374], [6.298, 5.977, 16.614], [1.368, 0.068, 19.045], [6.39, 3.456, 19.002], [11.65, 6.294, 18.895], [9.024, 4.798, 18.962], [3.762, 1.789, 18.993], [6.044, 0.767, 20.677], [8.719, 2.148, 20.968], [2.578, 3.77, 20.79], [5.142, 5.271, 21.008], [7.934, 6.563, 21.054], [12.908, 7.161, 23.213], [2.516, 1.082, 23.008], [5.266, 2.398, 23.218], [7.676, 4.165, 23.042], [10.435, 5.496, 23.136], [7.38, 1.506, 25.453], [9.918, 3.006, 24.956], [3.959, 4.387, 25.156], [6.469, 6.04, 25.12], [4.785, -0.088, 25.109], [1.219, 0.088, 27.679], [3.685, 1.934, 27.112], [6.438, 3.024, 28.224], [8.756, 4.832, 27.065], [11.508, 6.394, 26.986]]}, "structure_relaxed_in_r2scan": {"lattice_angstrom": [[8.692, 0.0, 0.0], [4.346, 7.528, 0.0], [1.999, 2.981, 45.726]], "species": ["Sn", "Sn", "Sn", "Sn", "Sn", "Sn", "Sn", "Sn", "Sn", "Sn", "Se", "Se", "Se", "Se", "Cd", "Cd", "Cd", "Cd", "Se", "Se", "Se", "Se", "Cd", "Cd", "Cd", "Cd", "Se", "Se", "Se", "Se", "Cd", "Cd", "Cd", "Cd", "Se", "Se", "Se", "Se", "Cd", "Cd", "Cd", "Cd", "Se", "Se", "Se", "Se", "Cd", "Cd", "Cd", "Cd", "Se", "Se", "Se", "Se", "Cd", "Cd", "Cd", "Cd", "Se", "Se", "Se", "Se", "Cd", "Cd", "Cd", "Cd", "Se", "Se", "Se", "Se", "Sn", "Sn", "Sn", "Se", "Sn", "Sn", "Sn", "Sn", "Sn", "Sn", "Sn", "Sn", "Sn", "Sn", "Sn", "Sn", "Sn", "Sn", "Sn", "Sn", "Sn", "Sn", "Sn", "Sn", "Sn", "Sn", "Sn", "Sn", "Sn", "Sn", "Sn", "Sn"], "cartesian_positions_angstrom": [[6.487, 3.752, -16.417], [12.958, 7.888, -16.472], [10.864, 6.023, -15.686], [4.006, 2.353, -15.714], [9.639, 3.098, -15.881], [6.686, 6.474, -15.425], [4.266, 5.005, -13.359], [6.416, 1.237, -13.419], [8.76, 5.034, -13.377], [2.218, 1.262, -13.228], [6.452, 3.704, -12.02], [12.925, 7.471, -11.985], [4.377, 0.017, -11.913], [2.184, 3.808, -11.892], [6.507, 3.741, -9.36], [13.018, 7.497, -9.326], [4.353, 0.024, -9.228], [2.166, 3.784, -9.216], [6.535, 1.26, -8.411], [8.654, 5.021, -8.424], [2.141, 1.249, -8.426], [4.364, 5.007, -8.413], [6.519, 1.255, -5.757], [8.692, 5.018, -5.757], [2.173, 1.255, -5.757], [4.346, 5.018, -5.757], [0.0, 0.0, -4.877], [2.173, 3.764, -4.877], [4.346, 0.0, -4.877], [6.519, 3.764, -4.877], [0.0, 0.0, -2.212], [2.173, 3.764, -2.212], [4.346, 0.0, -2.212], [6.519, 3.764, -2.212], [6.519, 1.255, -1.332], [8.692, 5.018, -1.332], [2.173, 1.255, -1.332], [4.346, 5.018, -1.332], [6.519, 1.255, 1.332], [8.692, 5.018, 1.332], [2.173, 1.255, 1.332], [4.346, 5.018, 1.332], [0.0, 0.0, 2.212], [2.173, 3.764, 2.212], [4.346, 0.0, 2.212], [6.519, 3.764, 2.212], [0.0, 0.0, 4.877], [2.173, 3.764, 4.877], [4.346, 0.0, 4.877], [6.519, 3.764, 4.877], [6.519, 1.255, 5.757], [8.692, 5.018, 5.757], [2.173, 1.255, 5.757], [4.346, 5.018, 5.757], [6.518, 1.265, 8.415], [8.681, 5.002, 8.41], [2.179, 1.245, 8.417], [4.348, 4.996, 8.407], [4.345, 7.513, 9.254], [10.862, 3.759, 9.276], [8.703, 7.514, 9.281], [6.518, 3.766, 9.322], [4.339, 7.366, 11.896], [10.895, 3.864, 11.929], [8.708, 7.432, 11.931], [6.482, 3.888, 11.992], [2.155, 1.245, 12.659], [6.546, 1.265, 12.729], [8.705, 4.998, 12.931], [4.314, 5.001, 13.005], [2.336, 1.109, 15.328], [6.672, 1.039, 15.396], [8.974, 5.211, 15.886], [8.838, 2.453, 16.099], [11.971, 5.712, 16.045], [4.464, 2.866, 16.264], [6.17, 6.018, 16.506], [1.409, 0.081, 19.045], [6.396, 3.538, 19.09], [11.712, 6.384, 18.97], [9.081, 4.737, 18.941], [3.801, 1.83, 18.887], [5.976, 0.864, 20.653], [8.705, 2.182, 20.866], [2.592, 3.763, 20.722], [5.122, 5.35, 21.118], [7.913, 6.509, 20.989], [13.052, 7.164, 23.489], [2.533, 1.166, 22.866], [5.311, 2.403, 23.315], [7.773, 4.178, 23.019], [10.549, 5.522, 23.152], [7.288, 1.559, 25.563], [9.878, 2.948, 24.853], [3.911, 4.274, 25.26], [6.509, 5.813, 25.274], [4.677, -0.097, 25.0], [1.309, -0.074, 27.84], [3.637, 1.85, 27.212], [6.504, 2.889, 28.43], [8.811, 4.722, 27.115], [11.404, 6.445, 26.888]]}}], "notes_on_the_results": {"notes": ["in cells 1 and 2 the two interfaces together are rich in the semiconductor's anions, as the search could choose among a face's endings and add atoms; a real contact with fewer to draw on could have another barrier", "at electron barriers under 0.16 eV the Fermi level is inside r²SCAN's own conduction band, whose electrons may hold the barrier up", "the search could add or remove atoms at the chemical potentials given, as if from a reservoir, and the interface energy includes what that gained; had the two crystals been their only source, with pure elements left over, the same cells would give 0.70 J/m², or less if those elements reacted in turn", "in cell 1 the thin contact has sheared, changed its structure or lost its order, as most atoms in its middle have left its crystal's sites, and the interface energy includes what that gained", "the calculated gap is 0.2 to 0.4 eV narrower than the measured one"]}, "run_times": ["structure search with the learned potential PET-MAD, 2 runs (102 to 135 atoms): 306 to 444 s each on 16 vCPUs (Intel Xeon).", "r²SCAN relaxation in our DFT code, 2 runs (102 to 135 atoms): 156 to 284 s each on 16 vCPUs (AMD EPYC).", "r²SCAN single point in our DFT code (135 atoms): 536 s on 60 vCPUs (AMD EPYC).", "r²SCAN single point in our DFT code (102 atoms): 196 s on 16 vCPUs (AMD EPYC)."]}